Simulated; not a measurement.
{"formula": "HoRu4B4", "space_group": "I4_1/acd", "property": "optical response and colour of a metal", "method": {"name": "r²SCAN", "program": "our DFT code", "known_error": "In our tests on 21 metals, its reflectance near 633 nm missed the measured one by 4 percentage points in the median, but by 19 to 28 in copper, TiN and AuAl₂, and in an earlier test by 38 in VN."}, "notes": ["The spectrum is that of independent particles, without local fields or spin–orbit coupling. The free electrons' damping isn't calculated, but taken as 0.1 eV. The transitions between bands are smeared by 0.1 eV, and their lifetimes, which would smooth peaks and dips, are left out.", "A reflectance is a flat surface's at normal incidence, and the colour is that of its mirror reflection in daylight. They and ε are means over polarisations. The film is free-standing and has that mean ε, and the sunlight is AM1.5G. The sphere is far smaller than the wavelength, and a value for a range is a mean over photon energy.", "The 4f electrons of Ho are held in the core, so every transition from or to them is missing.", "The lowest plasmon is taken as the first energy at which ε₁ rises through zero with an ε₂ under 2, or under 5 if that zero is sharp. The strongest peak of energy loss can lie far higher. Over 8 eV ε₁ often grazes zero, so the plasmon can be many eV wide, and another zero could have counted. Its energy hasn't been tested against measurement.", "The remaining notes are on the crystal's structure and ground state.", "Ho is calculated as trivalent, with its 4f electrons held in the core, so their moment and levels are left out. Its PAW file is pslibrary's, regenerated with an added f projector that was set by agreement with VASP."], "structure": {"origin_choice": 2, "cell": {"a": 7.432, "c": 14.968}, "sites": [["Ho", "8b", 0, 0.25, 0.125], ["Ru", "32g", 0.1152, 0.1014, 0.4366], ["B", "32g", 0.1406, 0.0827, 0.2937]], "relaxed_in": "r²SCAN", "starting_structure": "a calculated one from the Materials Project"}, "values": {"unscreened_plasma_energy_of_free_electrons_eV": 2.19, "least_unscreened_plasma_energy_over_polarisations_eV": 1.82, "polarisation_of_plasmon_and_onset": "across c", "lowest_plasmon_eV": 22.99, "interband_onset_eV": null, "reflectance_percent": {"450 nm": 53, "550 nm": 56, "633 nm": 56, "650 nm": 56}, "permittivity_at_633_nm": {"ε1": 6.3, "ε2": 29}, "interband_ε2": {"0.5 eV": 35, "0.75 eV": 21, "1 eV": 29, "1.25 eV": 35, "1.5 eV": 31, "2 eV": 28, "3 eV": 18, "5 eV": 8.7}, "colour_CIELAB": {"L*": 80, "a*": -1, "b*": 3, "C*": 3}, "sunlight_absorbed_by_an_opaque_piece_percent": 44, "daylight_through_a_10_nm_film_percent": 17, "width_of_hyperbolic_range_eV": 0.0, "absorption_of_a_small_sphere_in_water_um2_per_um3": {"400 to 700 nm": 11, "700 to 1350 nm": 3.4}, "mean_interband_ε2_from_800_to_2500_nm": 29}, "ground_state": {"method": "r²SCAN", "program": "our DFT code", "energy_above_hull_meV_per_atom": 0, "magnetic_order_without_4f_moments": "none"}, "notes_on_the_results": {"notes": ["The free electrons' plasma energy is 2.19 eV (2.4 across c and 1.8 along c). The plasmon is given for light polarised across c, where the crystal conducts best. That polarisation's ε₁ first rises through zero at 0.58 eV, but with an ε₂ of 23 that is too damped to count as a plasmon. The lowest zero that is sharp, or has little loss, is the plasmon at 22.99 eV.", "Up to 8 eV, the mean ε₂ of the transitions between bands has a local peak of 36 at 1.2 eV. For light polarised across c, the ε₂ of the transitions between bands is already over 1 at 0.3 eV, the lowest energy that is looked at, so no onset is given. A clear window, in which it stays under 1 just above the plasmon, is looked for only where the plasmon lies under 5 eV.", "At 633 nm, depending on the polarisation, it reflects 55% across c and 60% along c, a contrast of 5 points.", "The absorption of a small sphere of it in water has no strong, clear peak between 0.5 and 5 eV, but rises to 47 μm² per μm³ by 5 eV. The sphere's plasmon needs ε₁ near −3.5 and a small ε₂.", "From 2.31 eV to 3.07 eV, ε₁ is negative for one polarisation and positive for another, and that is the widest of several such stretches. But to count as hyperbolic it has to be larger in size than ε₂ in both, and no such range is 0.05 eV wide. Within that stretch it comes nearest at 2.84 eV, where ε is 2.7 + 18i across c and −3.4 + 17i along c."]}, "run_times": {"this_property": ["Our DFT code, r²SCAN single point with independent-particle optics (36 atoms, 147 k-points, 410 bands, k·p interpolation between the k-points): 98 s on 16 vCPUs (AMD EPYC)."]}}